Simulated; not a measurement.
{"material": "amorphous Co₇₈Ta₁₁C₆Mo₅", "nominal_atomic_percent": {"C": 6.0, "Co": 78.0, "Mo": 5.0, "Ta": 11.0}, "how_its_cells_were_made": "The learned potential PET-OMat-S 1.0 cooled 4 melts of about 100 atoms (starting temperature 3800 to 4300 K) at 110 to 120 K/ps, with its pressure corrected to DFT's, to 45% of their starting temperature, and then to 300 K in a few ps. VASP, in r²SCAN at one k-point, with collinear spin from a ferromagnetic start, then relaxed each glass's atoms and volume at 0 K. So fast a quench leaves more disorder than a real glass has, and the composition may really crystallise or unmix.", "cell": "Number 1 of 4. One cell's values scatter about the glass's.", "atoms_in_the_cell": {"C": 6, "Co": 77, "Mo": 5, "Ta": 11}, "structure": {"method": "A learned potential's quench, relaxed in r²SCAN by VASP.", "cubic_cell_side_angstrom": 10.487, "positions_angstrom": {"C": [[1.55, 9.17, 3.16], [9.64, 7.29, 3.4], [6.48, 9.89, 9.77], [0.83, 4.91, 0.56], [4.45, 7.0, 4.47], [4.16, 0.49, 8.2]], "Co": [[7.89, 2.39, 10.29], [5.66, 6.86, 2.78], [1.03, 3.07, 10.32], [8.05, 4.82, 5.46], [8.0, 6.23, 3.57], [2.08, 1.32, 0.81], [7.13, 0.18, 1.08], [0.83, 0.12, 7.04], [10.21, 9.97, 4.97], [8.91, 7.76, 5.17], [7.48, 2.67, 7.78], [10.27, 5.69, 5.27], [0.49, 2.81, 2.72], [3.58, 5.55, 7.36], [0.79, 9.78, 0.72], [3.24, 3.39, 6.51], [2.22, 8.25, 10.14], [9.41, 4.05, 7.11], [2.06, 4.05, 4.34], [7.58, 8.41, 8.63], [8.89, 7.03, 1.59], [1.64, 7.76, 1.89], [2.2, 6.33, 5.42], [0.09, 4.95, 9.03], [8.65, 6.67, 9.74], [4.79, 4.03, 8.62], [4.73, 1.28, 1.78], [9.73, 2.57, 8.91], [9.95, 9.13, 2.68], [3.32, 8.34, 3.64], [2.85, 2.17, 2.87], [6.36, 4.51, 3.88], [3.92, 0.2, 3.93], [5.96, 4.34, 6.57], [8.78, 3.95, 3.25], [2.06, 9.79, 5.06], [10.0, 6.64, 7.54], [3.89, 2.97, 0.36], [1.61, 1.73, 4.99], [5.46, 0.08, 5.7], [0.83, 8.28, 6.43], [9.38, 1.4, 6.47], [5.37, 9.45, 8.03], [6.84, 8.49, 6.43], [5.23, 2.01, 7.11], [5.56, 6.77, 7.49], [6.36, 0.51, 3.46], [7.6, 8.89, 2.78], [4.73, 3.96, 2.35], [0.74, 0.78, 9.3], [3.29, 0.74, 6.39], [5.75, 8.69, 4.35], [6.13, 3.83, 0.04], [2.9, 9.91, 1.88], [10.23, 3.3, 5.01], [6.27, 6.53, 5.22], [9.09, 9.37, 6.94], [2.68, 9.54, 8.13], [1.03, 0.5, 3.03], [0.92, 2.5, 7.18], [7.2, 0.41, 7.14], [0.82, 7.76, 4.17], [8.04, 4.52, 9.05], [4.28, 5.12, 5.07], [7.1, 5.43, 1.48], [5.19, 9.38, 2.22], [1.3, 4.79, 6.92], [7.8, 6.26, 7.24], [4.75, 5.65, 0.67], [1.88, 7.01, 8.06], [6.32, 6.02, 9.44], [4.15, 7.39, 9.18], [9.01, 9.0, 0.45], [0.38, 6.8, 0.14], [2.28, 4.08, 1.68], [7.83, 10.07, 4.99], [3.91, 7.73, 1.13]], "Mo": [[8.46, 0.28, 9.19], [8.99, 1.26, 3.58], [9.28, 4.29, 0.75], [5.84, 1.45, 9.44], [7.32, 2.37, 5.22]], "Ta": [[2.93, 2.08, 8.71], [0.32, 5.53, 2.69], [6.98, 2.6, 2.14], [3.2, 5.98, 2.9], [6.48, 8.05, 0.45], [2.62, 5.28, 9.85], [9.71, 1.27, 0.99], [4.67, 2.53, 4.57], [3.83, 8.16, 6.26], [4.2, 10.05, 10.27], [0.01, 8.78, 8.9]]}}, "density": {"method": "The volume that VASP's r²SCAN gave after the learned potential's quench.", "known_error": "Against 31 measured amorphous metals it was 3% high on average, and its root-mean-square error in a change was 9%.", "g_per_cm3": 10.2}}